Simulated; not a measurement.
{"formula": "Sc2Pd2Al", "space_group": "Immm", "property": "electric field gradients and quadrupole couplings", "method": {"name": "r²SCAN", "program": "our DFT code", "known_error": "In our tests on 74 crystals, 83 quadrupole couplings of various elements lay typically 10% from the measured ones, and within 25% four times in five, though small ones can be far off."}, "notes": ["The gradients are for atoms at rest. Vzz is the tensor's principal value of largest size. A coupling is the size of eQVzz/h, for the isotope's tabulated quadrupole moment Q (Stone, IAEA, INDC(NDS)-0833, 2021).", "The gradient at Pd is what is left of large parts that cancel. In our repeats of gradients over 0.3 × 10²¹ V/m² that passed our other checks, our DFT code's and VASP's sizes differed by over a quarter at 3 of 36 sites of Pd and 12 of 55 of Pt."], "caution": "Some of these results are doubtful; see the notes after them.", "values": {"sites": {"Sc": {"Vzz_1e21_V_per_m2": -1.51, "asymmetry": 0.96, "isotope": "45Sc", "quadrupole_coupling_size_MHz": 8.01, "highest_NQR_line_MHz": 1.55}, "Pd": {"Vzz_1e21_V_per_m2": 14.2, "asymmetry": 0.21, "isotope": "105Pd", "quadrupole_coupling_size_MHz": 226, "highest_NQR_line_MHz": 67.3}, "Al": {"Vzz_1e21_V_per_m2": 3.06, "asymmetry": 0.66, "Vzz_axis": "along c", "isotope": "27Al", "quadrupole_coupling_size_MHz": 10.9, "highest_NQR_line_MHz": 3.04}}}, "structure": {"cell": {"a": 4.269, "b": 5.482, "c": 7.798}, "sites": [["Sc", "4i", 0, 0, 0.2993], ["Pd", "4g", 0, 0.261, 0], ["Al", "2b", 0, 0.5, 0.5]], "relaxed_in": "r²SCAN", "starting_structure": "a calculated one from the Alexandria database"}, "ground_state": {"method": "r²SCAN", "program": "our DFT code", "energy_above_hull_meV_per_atom": 47, "magnetic_order": "none"}, "notes_on_the_results": {"notes": ["By Löwdin's projections, Al's p orbital along the axis of Vzz holds 0.88 electrons, and the two across it 0.94 each on average. These counts move charge from anions to cations, so they compare only between sites with like neighbours, and to about 0.03 electron. In our tests an imbalance of under 0.2 electron followed the gradient poorly.", "At Sc and Pd, a coarser mesh of k-points may change the gradient by up to a quarter, or by 0.04 × 10²¹ V/m² where it is small.", "Where the asymmetry is near 1, Vzz's sign and axis say little."]}, "run_times": {"this_property": ["Our DFT code, r²SCAN single point with electric field gradients (5 atoms, 4,608 k-points): 12 s on 16 vCPUs (AMD EPYC).", "Our DFT code, r²SCAN single point with electric field gradients (5 atoms, 2,025 k-points): 18 s on 4 vCPUs (AMD EPYC).", "Our DFT code, r²SCAN single point (5 atoms, 1,152 k-points): 18 s on 4 vCPUs (AMD EPYC).", "Together these used 5.6 vCPU-minutes."]}}